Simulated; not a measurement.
{"title": "SiCl₂ leaving (*Ge)SiCl₃, on Si(100)-(2×1), with one Cl on each dimer atom (after 2 Cl₂)", "sort": "elimination of a divalent product", "process": "chemical etching, by neutral molecules or atoms in a vacuum, with no ions, light or solvent", "equation": "(*Ge)SiCl₃ → *GeCl + SiCl₂(g)", "notation": "A star marks an atom that is bound to the rest of the solid, a dot a dangling bond, and (g) one molecule or atom in the gas.", "surface": "Si(100)-(2×1), with one Cl on each dimer atom. Ge took the place of two of the Si atoms that bind the reacting atom to the solid. The surface had already been through (*Ge)₂(*SiCl)SiCl + Cl₂(g) → (*Ge)₂SiCl₂ + *SiCl₂. Then came (*Ge)₂SiCl₂ + Cl₂(g) → (*Ge)SiCl₃ + *GeCl. Each earlier step gave the lowest such product that a search found, whatever its barrier.", "series": [{"series": "A surface atom hands back one end group and leaves with two (the surface: Si(100)-(2×1), with one Cl on each dimer atom; the site: 1; the atom's end groups: Cl₃; the atom's bonds to the solid: 1; the earlier steps: 2 × Cl₂; the group that moves: Cl)", "what_changes": "the atom's replaced neighbours", "here": "2 Ge"}, {"series": "A surface atom hands back one end group and leaves with two (the surface: Si(100)-(2×1), with one X on each dimer atom; the site: 1; the atom's end groups: X₃; the atom's bonds to the solid: 1; the earlier steps: 2 × X₂; the atom's replaced neighbours: 2 Ge; the group that moves: X)", "what_changes": "the halogen X", "here": "Cl"}], "method": {"slab": "The slab was cut from the bulk crystal, with 7 atomic layers and an H-capped back. The lowest 2 layers and their H are held. For this record DFT relaxed all but the 32 held atoms of the slab's 84 (Ge₂Si₅₄H₁₆Cl₁₂), in a periodic cell of 10.87 by 10.87 Å at 90° (1.18 nm²) that is 27.5 Å high.", "dft": "Plane-wave PAW DFT, with a cutoff of 510 eV (around which the plane waves fade out), a 2×2 mesh of k-points shifted from Γ by 0.5 and 0.5 of a step, Gaussian smearing of 0.01 eV and a dipole correction. Each gas is one molecule in a box, at the same cutoff. Structures were converged on r²SCAN+rVV10's own forces, to 0.03 eV/Å unless a doubt says otherwise, by our optimiser, in which a learned potential only chooses the next point. Each energy is then a single point with a search for lower electronic states, magnetic ones included. The values in HSE06-D3(BJ), rev-vdW-DF2, RPBE and ωB97M-V are such single points on r²SCAN+rVV10's structures, and not those methods' own minima or saddles. RPBE has no dispersion term, so can put a state that dispersion binds, as it does a large adsorbed molecule, far too high.", "search": "Paths were searched with the potential PET-MAD (PET-MAD-S 1.6, learned from r²SCAN without spin), with D3(BJ) added. From 3 choices of reacting atoms it relaxed 106 poses with the bonds half made, tried to climb from 12 of them to saddles, and drove the bonds from 10 other starts, and found 5 paths, repeats included. One of the lowest paths was then tried in DFT. Each saddle has a negative curvature in DFT, and was followed down on both sides. A lower path, or another reaction altogether, may exist. Beside those counts, a second search from 34 new starts, with another learned potential, offered DFT no further path. The lowest product was also sought by a second search, from new starts.", "zero_point_terms": "They are harmonic, from the vibrations of 8 atoms at and around the reacting bonds, with all the others held.", "warnings": "The optimiser's points go through the program's interface for dynamics, which can warn of a trajectory's energy whenever the search jumps to an unrelated structure. A real change of electronic state at a given structure shows against its single point, and is then listed as a doubt."}, "known_errors": ["Against seven measured activation energies of eliminations from silanes, halodisilanes and germanes in the gas, r²SCAN+rVV10 with zero-point terms was off by 0.18 eV on average (8%), and missed our mark on the changes between like reactions (0.28 eV off, or about 100% of their mean size). On those molecules ωB97M-V (7%) and CCSD(T) (5%) met our marks. Taking SiF₂, SiCl₂, GeCl₂ or GeBr₂ out of a whole dimer on a perfect (100) terrace needed about twice the energy that their measured desorption temperatures imply (2.1 eV or 93% more, for an assumed prefactor of 10¹⁴ per second), which missed our mark, so a real face probably loses them by another route.", "In a random 44 steps with a whole barrier, a harder search from another seed moved that by a mean 0.04 eV (3%), and lowered no highest saddle by over 0.05 eV, but in two it found only a barrier 0.3 or 0.5 eV (5 or 48%) higher. Of eight with a partial or stray path, it lowered one by 1.05 eV (75% of those barriers' mean). Of 11 with no barrier, it gave a saddle in one. ", "Energies are electronic ones, extrapolated to no smearing, with no zero-point, thermal or entropy terms and no spin–orbit coupling. They hold for this slab and coverage, and the slab's size wasn't varied for this case.", "A surface that earlier steps prepared may not be in its lowest form. ", "The earlier steps leave the group in a pit, where its neighbours' new atoms can press on it, and its leaving relieves that strain. "], "doubts": ["Some of these results are doubtful; see the notes after them."], "reacting_bonds": {"mechanism_searched": "The reacting Si atom hands Cl to the Ge atom below it, and leaves.", "site_and_mechanism": "directly", "bonds_to_form": ["Ge41–Cl73"], "bonds_to_break": ["Si49–Cl73", "Si49–Ge41"]}, "outcome": "One saddle was found on the path.", "values": [{"quantity": "barrier", "definition": "The energy of the saddle less that of the surface before the step.", "eV": {"r²SCAN+rVV10": 1.3, "HSE06-D3(BJ)": 1.31, "rev-vdW-DF2": 1.08, "RPBE": 1.04, "ωB97M-V": 1.4}, "agreement": "The slab's 4 methods with dispersion span 0.32 eV, or 25% of r²SCAN+rVV10's value.", "zero_point_term_to_add_eV": {"r²SCAN+rVV10": -0.03}}, {"quantity": "reverse barrier", "definition": "The energy of the saddle less that of the path's end.", "eV": {"r²SCAN+rVV10": 0.25, "HSE06-D3(BJ)": 0.28, "rev-vdW-DF2": 0.32, "RPBE": 0.66, "ωB97M-V": 0.31}, "agreement": "The slab's 4 methods with dispersion span 0.07 eV, or 28% of r²SCAN+rVV10's value.", "zero_point_term_to_add_eV": {"r²SCAN+rVV10": 0.01}}, {"quantity": "largest rise", "definition": "Each method's own largest rise from one state to a later one, between the reactants and the products, among the states that it calculated. In r²SCAN+rVV10 it's from the surface before the step to the saddle.", "eV": {"r²SCAN+rVV10": 1.3, "HSE06-D3(BJ)": 1.39, "rev-vdW-DF2": 1.08, "RPBE": 1.04, "ωB97M-V": 1.4}, "agreement": "The slab's 4 methods with dispersion span 0.32 eV, or 25% of r²SCAN+rVV10's value.", "zero_point_term_to_add_eV": {"r²SCAN+rVV10": -0.03}}, {"quantity": "reaction energy", "definition": "The energy of the products apart less that of the surface before the step. It's negative where the step releases energy. The surface after is the lowest of 2 relaxed forms.", "eV": {"r²SCAN+rVV10": 1.24, "HSE06-D3(BJ)": 1.39, "rev-vdW-DF2": 0.94, "RPBE": -0.39, "ωB97M-V": 1.24}, "agreement": "The slab's 4 methods with dispersion agree on the sign, and span 0.45 eV, or 36% of r²SCAN+rVV10's value. RPBE, without dispersion, has the opposite sign to r²SCAN+rVV10.", "zero_point_term_to_add_eV": {"r²SCAN+rVV10": -0.07}}, {"quantity": "reaction energy before anything leaves", "definition": "The energy of the path's end less that of the surface before the step.", "eV": {"r²SCAN+rVV10": 1.05, "HSE06-D3(BJ)": 1.03, "rev-vdW-DF2": 0.76, "RPBE": 0.38, "ωB97M-V": 1.09}, "agreement": "The slab's 4 methods with dispersion agree on the sign, and span 0.33 eV, or 31% of r²SCAN+rVV10's value. RPBE, without dispersion, has the same sign as r²SCAN+rVV10.", "zero_point_term_to_add_eV": {"r²SCAN+rVV10": -0.04}}, {"quantity": "desorption energy of what leaves", "definition": "The energy of the products apart less that of the path's end. It includes the surface's relaxation afterwards, and no barrier to it was searched for.", "eV": {"r²SCAN+rVV10": 0.2, "HSE06-D3(BJ)": 0.35, "rev-vdW-DF2": 0.17, "RPBE": -0.77, "ωB97M-V": 0.15}, "agreement": "The slab's 4 methods with dispersion agree on the sign, and span 0.20 eV, or 100% of r²SCAN+rVV10's value. RPBE, without dispersion, has the opposite sign to r²SCAN+rVV10.", "zero_point_term_to_add_eV": {"r²SCAN+rVV10": -0.03}}], "rate_constants": {"about": "log₁₀ of rates in s⁻¹ over one saddle at one site, by harmonic transition-state theory. Each takes its method's energies, and r²SCAN+rVV10's quantum vibrations of the atoms that the zero-point terms cover, with those under 50 cm⁻¹ raised to that. The spread is that of the methods with dispersion. It isn't the whole error, since tunnelling, other paths, anharmonic motion and the other atoms' entropy are left out. None is given where a barrier is too low for the theory, or from a molecule that the method binds by under 3kT. They haven't been checked against measurements, and aren't rates of growth or etching.", "tables": [{"of": "From the surface before the step over the saddle.", "rates": [{"celsius": 25, "log10_per_second": {"r²SCAN+rVV10": -8.7, "HSE06-D3(BJ)": -8.8, "rev-vdW-DF2": -4.9, "RPBE": -4.3, "ωB97M-V": -10.4}, "spread_in_decades": 5.5}, {"celsius": 250, "log10_per_second": {"r²SCAN+rVV10": 0.7, "HSE06-D3(BJ)": 0.7, "rev-vdW-DF2": 2.8, "RPBE": 3.2, "ωB97M-V": -0.3}, "spread_in_decades": 3.1}, {"celsius": 600, "log10_per_second": {"r²SCAN+rVV10": 5.7, "HSE06-D3(BJ)": 5.7, "rev-vdW-DF2": 7.0, "RPBE": 7.2, "ωB97M-V": 5.1}, "spread_in_decades": 1.9}]}, {"of": "Backwards from the path's end over the saddle.", "rates": [{"celsius": 25, "log10_per_second": {"r²SCAN+rVV10": 7.1, "HSE06-D3(BJ)": 6.8, "rev-vdW-DF2": 6.1, "RPBE": null, "ωB97M-V": 6.2}, "spread_in_decades": 1.0}, {"celsius": 250, "log10_per_second": {"r²SCAN+rVV10": 9.0, "HSE06-D3(BJ)": 8.8, "rev-vdW-DF2": 8.4, "RPBE": null, "ωB97M-V": null}}, {"celsius": 600, "log10_per_second": {"r²SCAN+rVV10": null, "HSE06-D3(BJ)": 9.9, "rev-vdW-DF2": null, "RPBE": null, "ωB97M-V": null}}]}]}, "notes": ["A separate search over sites and conformers found no product of this equation alone that lies more than 0.05 eV below this path's."], "states": {"about": "All of these are r²SCAN+rVV10's, unless a key names another method. An atom's number is its place in the cell, and a bonded neighbour is any atom within about 1.3 times the sum of the covalent radii, which at a saddle can be a mere contact. Energies count from the surface before the step, with any arriving gas far away. An imaginary wavenumber is from DFT's curvature along a direction that the optimiser's model gave, so its size is a lower limit. Bader's charges are left out where their basins were doubtful, and on a slab with covalent bonds between like atoms, where their signs can mislead. Löwdin's are on another scale, and are too positive by the electrons that their orbitals miss, as their mean shows. A slab's gap and edges are those of the whole thin slab at its k-points, surface states and underside included, so they aren't the material's own. Those points omit Γ, so they can overstate even the slab's gap, and serve only to compare states. Where a molecule has no bound empty level, its LUMO is a state of its box. The dipole is the whole cell's, and is positive where its positive end is on top.", "in_order": [{"state": "the surface before the step", "is": "a minimum", "energy_eV": 0.0, "lengths_Å": {"Ge41–Cl73": 3.23, "Si49–Cl73": 2.06, "Si49–Ge41": 2.53}, "bonded_neighbours_Å": {"Ge41": "Si50 2.42, Si37 2.46, Si34 2.49, Si49 2.53", "Si49": "Cl73 2.06, Cl83 2.07, Cl81 2.08, Ge41 2.53", "Cl73": "Si49 2.06"}, "loewdin_charges_e": {"Ge41": -0.08, "Si49": 0.87, "Cl73": -0.2, "mean of all atoms": 0.04}, "gap_eV": {"r²SCAN+rVV10": 1.63, "HSE06-D3(BJ)": 2.08}, "band_edges_from_the_vacuum_eV": {"r²SCAN+rVV10": {"highest_filled": -6.35, "lowest_empty": -4.72}, "HSE06-D3(BJ)": {"highest_filled": -6.68, "lowest_empty": -4.59}}, "dipole_e_Å": -0.75}, {"state": "the path's start", "is": "a minimum", "energy_eV": 0.0, "lengths_Å": {"Ge41–Cl73": 3.23, "Si49–Cl73": 2.06, "Si49–Ge41": 2.53}}, {"state": "the saddle", "is": "a saddle", "energy_eV": 1.3, "lengths_Å": {"Ge41–Cl73": 2.42, "Si49–Cl73": 3.1, "Si49–Ge41": 2.89}, "angles_deg": {"Si49–Cl73–Ge41": 62, "Si49–Ge41–Cl73": 71}, "imaginary_wavenumber_per_cm": 63, "bonded_neighbours_Å": {"Ge41": "Si50 2.37, Si34 2.49, Si37 2.55, Si49 2.89, Cl73 2.42", "Si49": "Cl83 2.06, Cl81 2.07, Cl82 2.39, Ge41 2.89", "Cl73": "Ge41 2.42"}, "loewdin_charges_e": {"Ge41": 0.19, "Si49": 0.65, "Cl73": -0.34, "mean of all atoms": 0.04}, "gap_eV": {"r²SCAN+rVV10": 1.38, "HSE06-D3(BJ)": 1.8}, "dipole_e_Å": -0.66}, {"state": "the path's end", "is": "a minimum", "energy_eV": 1.05, "lengths_Å": {"Ge41–Cl73": 2.37, "Si49–Cl73": 3.47, "Si49–Ge41": 3.84}, "bonded_neighbours_Å": {"Ge41": "Cl73 2.37, Cl84 2.68, Si34 2.41, Si50 2.41, Si37 2.52", "Si49": "Cl81 2.08, Cl83 2.08, Cl82 2.70", "Cl73": "Ge41 2.37"}, "loewdin_charges_e": {"Ge41": 0.27, "Si49": 0.52, "Cl73": -0.31, "mean of all atoms": 0.04}, "gap_eV": {"r²SCAN+rVV10": 1.32, "HSE06-D3(BJ)": 1.74}, "dipole_e_Å": -0.85, "other_bonds_since_the_reactants": "Ge41–Cl84 formed"}, {"state": "the surface after the step", "is": "a minimum", "lengths_Å": {"Ge41–Cl73": 2.32}, "bonded_neighbours_Å": {"Ge41": "Cl73 2.32, Si50 2.40, Si34 2.41, Si37 2.53", "Cl73": "Ge41 2.32"}, "loewdin_charges_e": {"Ge41": 0.26, "Cl73": -0.29, "mean of all atoms": 0.04}, "gap_eV": {"r²SCAN+rVV10": 1.41, "HSE06-D3(BJ)": 1.84}, "band_edges_from_the_vacuum_eV": {"r²SCAN+rVV10": {"highest_filled": -6.18, "lowest_empty": -4.77}, "HSE06-D3(BJ)": {"highest_filled": -6.49, "lowest_empty": -4.65}}, "dipole_e_Å": -0.71}, {"state": "the leaving gas", "is": "a molecule of SiCl₂", "bonded_neighbours_Å": {"Si49": "Cl83 2.08, Cl81 2.08"}, "loewdin_charges_e": {"Si49": 0.6, "mean of all atoms": 0.06}, "homo_lumo_gap_eV": {"r²SCAN+rVV10": 3.3, "HSE06-D3(BJ)": 4.12}}]}, "structures": {"about": "Positions in Å of the reacting groups and the atoms that hold them, with the vacuum along +z. The minima and saddles are r²SCAN+rVV10's. The slab is periodic in its plane, so two bonded atoms may be printed a cell apart.", "the path's start": "Si34 2.77 8.10 12.62; Si37 5.39 5.46 12.43; Ge41 4.22 6.78 14.15; Si49 3.53 6.25 16.53; Si50 6.24 7.77 15.04; Cl73 3.13 8.24 16.82; Cl81 5.35 5.73 17.39; Cl82 3.59 3.55 15.84; Cl83 2.27 5.44 17.97; Cl84 1.26 5.66 15.03", "the saddle": "Si34 2.77 8.15 12.50; Si37 5.35 5.43 12.45; Ge41 4.28 7.02 14.13; Si49 4.34 5.70 16.70; Si50 6.34 7.73 15.08; Cl73 3.16 8.41 15.76; Cl81 5.84 4.99 17.94; Cl82 3.70 3.47 16.11; Cl83 2.81 5.98 18.04; Cl84 1.78 5.67 14.87", "the path's end": "Si34 2.73 8.25 12.39; Si37 5.33 5.44 12.40; Ge41 4.22 7.12 13.92; Si49 4.86 5.73 17.44; Si50 6.22 7.67 15.14; Cl73 3.13 8.20 15.73; Cl81 5.94 5.00 19.06; Cl82 4.01 3.32 16.54; Cl83 3.01 6.03 18.35; Cl84 2.32 5.45 14.80"}, "notes_on_the_results": {"doubts": ["The layer is crowded, with a Cl of the reacting atom 3.07 Å from another atom's, and the energies include that strain or its relief."]}, "run_times": ["r²SCAN+rVV10 relaxation, with the learned potential PET-MAD choosing the steps, 12 runs (80 to 84 atoms): 26 to 174 s each on 16 vCPUs (AMD EPYC, Intel Xeon).", "r²SCAN+rVV10 single point, with a search for lower electronic states, 15 runs (80 to 84 atoms): 52 to 137 s each on 16 vCPUs (AMD EPYC, Intel Xeon).", "search for the lowest product with the learned potential PET-MAD and D3(BJ), 3 runs (82 to 84 atoms): 159 to 231 s each on 16 vCPUs (AMD EPYC, Intel Xeon).", "r²SCAN+rVV10 relaxation of a molecule in the DFT code, with the learned potential PET-MAD choosing the steps, 2 runs (2 to 3 atoms): 10 to 29 s each on 8 vCPUs (AMD EPYC).", "r²SCAN+rVV10 single point of a molecule in the DFT code, with a search for lower electronic states, 2 runs (2 to 3 atoms): 13 to 46 s each on 8 vCPUs (AMD EPYC).", "relaxations with the learned potential PET-MAD and D3(BJ) (84 atoms): 232 s on 8 vCPUs (AMD EPYC).", "search for the step's paths with the learned potential PET-MAD and D3(BJ) (84 atoms): 1,900 s on 16 vCPUs (Intel Xeon).", "starts for a second search with the learned potential PET-MAD and D3(BJ) (84 atoms): 361 s on 8 vCPUs (AMD EPYC).", "searches for saddles and their ends with a learned potential, and not DFT (84 atoms): 140 s on one shared H100.", "r²SCAN+rVV10 search for saddles and their ends in the DFT code, with the learned potential PET-MAD choosing the steps (84 atoms): 281 s on 16 vCPUs (Intel Xeon).", "first guesses at the step's saddles with the learned potential PET-MAD and D3(BJ) (84 atoms): 349 s on 16 vCPUs (AMD EPYC).", "relaxations with a learned potential, and not DFT (81 atoms): 12 s on one shared H100.", "checks of the proposed structures with the learned potential PET-MAD and D3(BJ) (84 atoms): 27 s on 8 vCPUs (AMD EPYC).", "rev-vdW-DF2 single point of a molecule in the DFT code, with a search for lower electronic states (3 atoms): 16 s on 8 vCPUs (Intel Xeon).", "RPBE single point of a molecule in the DFT code, with a search for lower electronic states (3 atoms): 13 s on 8 vCPUs (AMD EPYC).", "HSE06-D3(BJ) single point of a molecule in the DFT code, with a search for lower electronic states (3 atoms): 23 s on 8 vCPUs (AMD EPYC).", "ωB97M-V single point of a molecule in the DFT code, with a search for lower electronic states (3 atoms): 38 s on 8 vCPUs (Intel Xeon).", "rev-vdW-DF2 single point, with a search for lower electronic states (84 atoms): 83 s on 16 vCPUs (Intel Xeon).", "RPBE single point, with a search for lower electronic states (84 atoms): 51 s on 16 vCPUs (AMD EPYC).", "HSE06-D3(BJ) single point, with a search for lower electronic states (84 atoms): 20 s on one H200.", "ωB97M-V single point, with a search for lower electronic states (84 atoms): 37 s on one H200.", "rev-vdW-DF2 single points on 3 structures in the DFT code, with a search for lower electronic states (84 atoms): 139 s on 16 vCPUs (AMD EPYC).", "RPBE single points on 3 structures in the DFT code, with a search for lower electronic states (84 atoms): 131 s on 16 vCPUs (AMD EPYC).", "HSE06-D3(BJ) single points on 3 structures in the DFT code, with a search for lower electronic states (84 atoms): 44 s on one H200.", "ωB97M-V single points on 3 structures in the DFT code, with a search for lower electronic states (84 atoms): 103 s on one H200.", "r²SCAN+rVV10 force constants by finite differences in the DFT code, 4 runs (81 to 84 atoms): 276 to 636 s each on 16 vCPUs (AMD EPYC, Intel Xeon).", "r²SCAN+rVV10 force constants by finite differences in the DFT code (3 atoms): 56 s on 8 vCPUs (Intel Xeon)."]}